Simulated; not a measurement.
{"material": "amorphous SiO₂/largely crystalline HfO₂ with an oxide layer of 50% Ce and 50% Dy", "family": "dipole layers between amorphous silica and largely crystalline hafnia", "design": {"dopant": "Ce", "codopant": "Dy", "share": 50}, "added_cations_1e14_per_cm2": {"Ce": 3.63, "Dy": 3.63}, "method": "Learned potentials made this structure. NEP89 quenched the two films, and PET-MAD relaxed them, and then, with every mass set to 25 u, melted the middle of the stack at 5000 K, held it at 3200 K for 4.5 ps, cooled it to 1400 K in 9 ps and then to 100 K, and relaxed it. r²SCAN in our DFT code at 500 eV (PAW, Γ point, dipole correction) then relaxed it for up to 12 steps, towards 0.12 eV/Å. Atoms tagged 0 stayed where the potentials put them, and those tagged 2 moved as one body. The undoped stacks' and crystalline oxides' values were calculated beforehand in our DFT code, with the same PAW files. A threshold shift is the vacuum step of a blank, which is the same stack with a layer of HfO₂, less this stack's. The learned potential is poor for open 4f shells, so it melted Y in place of Dy, and only the DFT relaxation tells the two apart. There Dy is trivalent, with its 4f electrons held in the core, so their levels are left out of the gap.", "check_against_measurements": "This method missed its check: for six elements, differences between mean shifts were 0.32 V off, where 0.25 was allowed and predicting no change gives 0.44. That supports a large change's direction, and not its size. The other quantities are unchecked. No measured shift was compared for Ce. Measured with Dy alone, in other stacks: about −0.25 V from a 1 nm cap, of which an unknown share reached the interface (Van Elshocht et al., Journal of Vacuum Science and Technology B 27, 209, 2009).", "limits": "There is no silicon channel, gate metal or fixed charge, and the layer was put at the interface by hand. The potentials have no explicit long-range electrostatics. PET-MAD's energies favour large dipoles more than r²SCAN's do, so it probably exaggerates differences between layers. The slab's free faces can set its gap. The melt's height is fixed by an assumed volume for each oxide, which the added thickness mostly repeats.", "note": "This is one small glass. Its step scatters from glass to glass by 0.6 to 1.2 V, depending on the layer, so only the mean of many is a prediction. A state's shares are as our DFT code divides it among the atoms, and another division would give other shares.", "caution": "Some of these results are doubtful; see the notes after them.", "zero_of_the_shifts": "The blank only adds HfO₂ to HfO₂, which should shift nothing, yet its vacuum step lies 0.26 ± 0.05 V from that of the stack with no layer, for an unknown cause. So the zero of these shifts is unsure by about that much, and those from the blank were mostly more negative than the measured ones.", "threshold_shift_of_all_cells_V": {"mean": -0.493, "standard_error": 0.064, "cells": 121, "mean_from_the_stack_with_no_layer": -0.224}, "r2SCAN": {"vacuum_step_hafnia_less_silica_eV": -1.114, "slab_gap_eV": 1.047, "highest_filled_state_shares": {"Si": 0.0, "O": 0.95, "Hf": 0.05, "Dy": 0.0, "Ce": 0.0}, "lowest_empty_state_shares": {"Si": 0.0, "O": 0.04, "Hf": 0.0, "Dy": 0.0, "Ce": 0.95}, "threshold_shift_V": -0.67, "largest_force_left_eV_per_angstrom": 0.111, "dopants": {"Ce": {"effective_coordination_number": 5.79, "oxygen_bond_angstrom": 2.276, "share_of_its_oxygens_on_Si": 0.57, "share_of_its_oxygens_on_Hf": 0.52}, "Dy": {"effective_coordination_number": 5.22, "oxygen_bond_angstrom": 2.284, "share_of_its_oxygens_on_Si": 0.45, "share_of_its_oxygens_on_Hf": 0.7}}, "Si_O_Si_bridges": 38, "oxygens_on_one_Si": 20, "O_O_bonds": 0}, "structure_from_the_learned_potentials": {"cell_angstrom": [10.5, 10.5, 29.0], "elements": "Si Si Si O O Si O Si O O O O O Si O Si O Si O O O Si O O Si O O O O O Si Si Si O Si Si O Si O O O O Si O Si O O O O O Si Si O O O Si Si O O O Si O O Si O O O O O O O O O O Hf O Hf Hf Hf O O Hf O O O O O O Hf Hf O Hf Hf O O Hf Hf O O Hf Hf Hf O O O Hf O Hf O Hf Hf O O O O O Hf O O Hf O O O O O O O O O O Hf O O O O O Hf O O Hf O O O Hf Dy O Ce O O Ce O Ce O O O Dy O O Dy Dy O O O O O Ce", "tags": "0111111110000101010111011111001000110011111001111100000000010000100101112111222211211221122121221212212121112212111211221111212112112221212222211111111111111111111111", "positions_angstrom": [[6.223, 4.49, 6.377], [6.206, 4.259, 9.48], [8.446, 2.706, 10.462], [3.83, 2.197, 12.306], [9.041, 6.102, 12.527], [1.879, 4.325, 10.571], [1.001, 4.883, 9.316], [2.498, 6.849, 11.925], [2.85, 5.533, 11.049], [4.187, 0.811, 5.727], [7.568, 8.087, 5.829], [6.368, 3.982, 7.905], [7.666, 4.291, 5.63], [5.412, 7.454, 12.472], [9.73, 7.758, 7.31], [4.004, 2.395, 10.754], [4.166, 2.169, 7.921], [9.992, 9.27, 15.31], [9.373, 4.705, 7.564], [9.875, 3.189, 9.917], [1.949, 1.231, 17.543], [3.336, 2.003, 17.822], [4.89, 8.663, 6.182], [1.248, 6.549, 12.881], [8.979, 7.366, 11.482], [7.589, 4.1, 10.314], [8.96, 8.036, 15.338], [5.284, 3.257, 10.321], [3.679, 10.112, 8.02], [10.27, 10.38, 7.037], [7.443, 0.127, 9.204], [9.988, 9.17, 8.051], [6.169, 7.696, 6.638], [6.127, 0.39, 8.202], [6.369, 7.195, 9.74], [1.342, 3.409, 13.476], [9.416, 6.224, 5.28], [9.2, 7.764, 5.775], [7.024, 10.28, 10.744], [1.167, 3.733, 11.91], [6.049, 6.023, 12.919], [10.31, 7.684, 10.601], [0.976, 8.807, 10.325], [8.571, 9.499, 8.728], [10.389, 3.931, 8.576], [5.459, 7.878, 10.9], [8.066, 1.616, 9.326], [9.595, 0.128, 14.506], [2.337, 8.132, 10.94], [8.696, 8.723, 12.371], [9.216, 4.729, 5.934], [3.746, 9.859, 6.4], [6.428, 7.874, 8.261], [5.076, 3.48, 5.772], [2.205, 9.547, 5.86], [0.645, 10.102, 5.704], [0.906, 2.618, 6.035], [0.977, 9.071, 8.671], [0.717, 1.18, 5.232], [5.67, 5.755, 9.578], [3.995, 2.358, 6.301], [5.842, 6.102, 6.339], [2.51, 2.918, 5.909], [4.596, 0.791, 8.683], [4.27, 0.883, 10.23], [0.59, 2.769, 7.655], [10.373, 3.712, 5.358], [0.746, 10.128, 11.209], [10.183, 8.895, 5.009], [2.737, 3.076, 10.04], [3.087, 3.59, 18.278], [3.806, 7.2, 12.876], [9.721, 4.811, 22.169], [9.863, 9.182, 19.438], [5.129, 9.389, 15.131], [5.464, 4.415, 16.603], [0.972, 0.676, 22.462], [6.22, 8.584, 23.559], [2.716, 3.338, 23.561], [6.22, 10.058, 22.17], [2.044, 8.775, 18.777], [6.298, 2.573, 16.022], [6.22, 2.086, 21.976], [0.832, 0.951, 20.282], [8.028, 1.265, 20.274], [4.468, 2.041, 23.934], [0.97, 2.046, 23.934], [4.497, 5.926, 20.319], [7.236, 7.143, 16.395], [9.72, 3.34, 23.561], [2.722, 10.061, 22.175], [9.708, 7.22, 19.563], [6.217, 3.336, 23.561], [8.133, 5.666, 15.196], [0.97, 7.294, 23.935], [9.723, 8.589, 23.563], [0.859, 10.367, 18.591], [2.721, 2.088, 21.976], [4.231, 1.277, 18.979], [4.47, 0.674, 22.461], [4.468, 5.922, 22.454], [4.812, 4.941, 18.517], [6.223, 7.334, 21.972], [9.75, 1.277, 18.043], [7.966, 2.041, 23.932], [9.792, 2.178, 19.895], [7.98, 6.492, 20.35], [1.219, 4.834, 18.278], [7.971, 7.291, 23.928], [0.97, 5.927, 22.458], [6.154, 1.608, 19.491], [0.966, 4.488, 23.988], [2.362, 6.202, 15.416], [1.03, 6.323, 20.262], [5.829, 0.884, 14.683], [4.469, 4.482, 23.982], [3.925, 1.88, 14.224], [6.851, 1.436, 17.624], [9.726, 2.09, 21.978], [2.721, 8.586, 23.561], [8.233, 7.694, 18.068], [5.53, 3.449, 14.203], [0.258, 6.571, 17.765], [10.454, 3.978, 14.124], [7.968, 4.484, 23.984], [5.961, 3.524, 19.28], [9.723, 10.061, 22.174], [2.986, 6.186, 18.197], [1.381, 1.832, 13.987], [6.219, 4.808, 22.169], [2.962, 7.356, 19.93], [8.083, 2.837, 15.244], [4.472, 7.289, 23.928], [2.719, 7.338, 21.974], [9.731, 7.34, 21.975], [4.477, 8.528, 20.127], [7.969, 5.923, 22.457], [5.932, 6.62, 18.096], [2.717, 4.81, 22.172], [7.97, 0.672, 22.461], [4.472, 9.731, 23.986], [7.969, 9.733, 23.987], [0.972, 9.736, 23.991], [6.287, 7.751, 19.8], [7.615, 4.404, 13.419], [8.263, 2.238, 12.01], [7.648, 10.49, 12.751], [5.905, 8.799, 13.283], [6.702, 9.655, 19.437], [10.318, 6.221, 14.495], [5.375, 7.19, 15.388], [4.344, 5.403, 14.766], [3.475, 10.434, 14.033], [3.635, 9.081, 16.386], [10.384, 3.956, 19.445], [8.168, 9.97, 17.988], [0.822, 8.625, 14.592], [4.123, 2.029, 16.354], [1.436, 10.271, 13.213], [10.146, 2.289, 15.85], [0.024, 9.592, 16.809], [7.846, 7.072, 10.363], [0.579, 3.943, 16.706], [2.791, 3.829, 14.124], [6.774, 9.184, 16.292], [2.078, 7.826, 16.694]]}, "structure_after_r2SCAN": {"cell_angstrom": [10.5, 10.5, 29.0], "elements": "Si Si Si O O Si O Si O O O O O Si O Si O Si O O O Si O O Si O O O O O Si Si Si O Si Si O Si O O O O Si O Si O O O O O Si Si O O O Si Si O O O Si O O Si O O O O O O O O O O Hf O Hf Hf Hf O O Hf O O O O O O Hf Hf O Hf Hf O O Hf Hf O O Hf Hf Hf O O O Hf O Hf O Hf Hf O O O O O Hf O O Hf O O O O O O O O O O Hf O O O O O Hf O O Hf O O O Hf Dy O Ce O O Ce O Ce O O O Dy O O Dy Dy O O O O O Ce", "tags": "0111111110000101010111011111001000110011111001111100000000010000100101112111222211211221122121221212212121112212111211221111212112112221212222211111111111111111111111", "positions_angstrom": [[6.223, 4.49, 6.377], [6.284, 4.293, 9.475], [8.507, 2.721, 10.36], [3.702, 2.462, 12.211], [9.11, 6.333, 12.583], [1.921, 4.654, 10.444], [0.951, 5.008, 9.199], [2.436, 7.191, 11.963], [2.718, 5.987, 10.914], [4.187, 0.811, 5.727], [7.568, 8.087, 5.829], [6.368, 3.982, 7.905], [7.666, 4.291, 5.63], [5.409, 7.858, 12.403], [9.73, 7.758, 7.31], [4.016, 2.578, 10.665], [4.166, 2.169, 7.921], [10.025, 9.806, 15.096], [9.373, 4.705, 7.564], [9.977, 3.158, 9.922], [1.724, 2.155, 17.314], [3.165, 2.843, 17.655], [4.89, 8.663, 6.182], [1.29, 6.813, 13.011], [8.988, 7.51, 11.485], [7.714, 4.149, 10.224], [9.064, 8.521, 15.18], [5.448, 3.224, 10.336], [3.679, 10.112, 8.02], [10.27, 10.38, 7.037], [7.477, 0.18, 9.144], [9.988, 9.17, 8.051], [6.169, 7.696, 6.638], [6.127, 0.39, 8.202], [6.392, 7.24, 9.745], [1.297, 3.861, 13.338], [9.416, 6.224, 5.28], [9.2, 7.764, 5.775], [7.044, 10.402, 10.679], [1.188, 4.039, 11.757], [6.132, 6.518, 12.962], [10.337, 7.832, 10.641], [0.895, 9.048, 10.334], [8.571, 9.499, 8.728], [10.389, 3.931, 8.576], [5.463, 8.056, 10.796], [8.118, 1.667, 9.19], [9.657, 0.483, 14.027], [2.25, 8.594, 11.152], [8.618, 8.875, 12.299], [9.216, 4.729, 5.934], [3.746, 9.859, 6.4], [6.428, 7.874, 8.261], [5.076, 3.48, 5.772], [2.205, 9.547, 5.86], [0.645, 10.102, 5.704], [0.906, 2.618, 6.035], [0.977, 9.071, 8.671], [0.717, 1.18, 5.232], [5.72, 5.774, 9.671], [3.995, 2.358, 6.301], [5.842, 6.102, 6.339], [2.51, 2.918, 5.909], [4.596, 0.791, 8.683], [4.151, 1.016, 10.202], [0.59, 2.769, 7.655], [10.373, 3.712, 5.358], [0.513, 10.432, 11.053], [10.183, 8.895, 5.009], [2.914, 3.495, 9.932], [2.948, 4.45, 18.056], [3.823, 7.506, 12.814], [9.565, 5.774, 21.968], [9.716, 10.046, 19.209], [5.102, 9.983, 14.987], [5.424, 5.095, 16.479], [0.816, 1.639, 22.261], [6.064, 9.548, 23.358], [2.56, 4.301, 23.36], [6.064, 11.022, 21.969], [1.878, 9.629, 18.545], [6.21, 3.198, 15.89], [6.064, 3.049, 21.776], [0.669, 1.851, 20.062], [7.868, 2.154, 20.1], [4.312, 3.004, 23.733], [0.814, 3.01, 23.734], [4.414, 6.861, 20.122], [7.23, 7.795, 16.221], [9.564, 4.303, 23.361], [2.566, 11.024, 21.975], [9.558, 8.089, 19.365], [6.061, 4.3, 23.36], [8.138, 6.19, 15.242], [0.814, 8.258, 23.734], [9.567, 9.552, 23.362], [0.69, 11.217, 18.412], [2.565, 3.052, 21.775], [4.01, 2.111, 18.839], [4.314, 1.638, 22.26], [4.312, 6.886, 22.254], [4.735, 5.753, 18.371], [6.067, 8.298, 21.771], [9.572, 2.104, 17.882], [7.81, 3.005, 23.732], [9.618, 3.072, 19.701], [7.844, 7.383, 20.157], [1.138, 5.726, 18.058], [7.815, 8.255, 23.727], [0.814, 6.891, 22.258], [5.977, 2.365, 19.344], [0.81, 5.452, 23.787], [2.41, 6.772, 15.464], [0.87, 7.193, 19.996], [5.674, 1.489, 14.678], [4.313, 5.446, 23.782], [3.803, 2.384, 14.158], [6.674, 2.114, 17.51], [9.57, 3.054, 21.777], [2.565, 9.55, 23.36], [8.23, 8.449, 17.824], [5.454, 4.012, 14.094], [0.274, 7.418, 17.368], [10.386, 4.37, 13.976], [7.812, 5.447, 23.783], [5.799, 4.289, 19.118], [9.567, 11.024, 21.974], [2.913, 7.032, 18.079], [1.393, 2.304, 13.926], [6.063, 5.771, 21.968], [2.823, 8.27, 19.744], [8.058, 3.353, 15.199], [4.316, 8.253, 23.727], [2.563, 8.301, 21.774], [9.575, 8.304, 21.774], [4.32, 9.45, 19.877], [7.813, 6.886, 22.256], [5.906, 7.368, 17.926], [2.561, 5.774, 21.972], [7.814, 1.636, 22.261], [4.316, 10.694, 23.785], [7.813, 10.696, 23.786], [0.816, 10.7, 23.79], [6.102, 8.578, 19.629], [7.683, 4.942, 13.471], [8.327, 2.198, 11.875], [7.723, 10.702, 12.635], [5.795, 9.289, 13.102], [6.626, 10.425, 19.223], [10.439, 6.565, 14.771], [5.322, 7.814, 15.281], [4.312, 5.919, 14.683], [3.382, 10.887, 14.039], [3.876, 9.811, 16.515], [10.256, 4.818, 19.14], [8.049, 10.747, 17.716], [0.946, 9.19, 14.536], [3.986, 2.803, 16.228], [1.398, 10.776, 12.989], [10.197, 2.921, 15.792], [-0.138, 10.524, 16.522], [7.868, 7.135, 10.374], [0.404, 4.875, 16.415], [2.722, 4.357, 13.972], [6.909, 9.845, 15.924], [2.218, 8.639, 16.506]]}, "notes_on_the_results": {"known_limit": "Where our DFT code holds a lanthanide's 4f shell in the core, it uses pslibrary's PAW files with an added f projector. That projector was set by agreement with VASP, so a repeat in VASP isn't wholly independent. "}, "run_times": ["melt and quench of 2 cells with the learned potential PET-MAD, 64 runs (166 atoms): 2,069 to 6,482 s each on 4 vCPUs (AMD EPYC, Intel Xeon).", "r²SCAN relaxation in our DFT code, 128 runs (166 atoms): 449 to 12,205 s each on 16 vCPUs (AMD EPYC, Intel Xeon).", "HSE06 single point in our DFT code, 3 runs (166 atoms): 586 to 864 s each on 16 vCPUs (AMD EPYC, Intel Xeon)."]}